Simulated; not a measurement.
{"material": "amorphous SiO₂/largely crystalline HfO₂ with an oxide layer of 75% Ta and 25% Ce", "family": "dipole layers between amorphous silica and largely crystalline hafnia", "design": {"dopant": "Ce", "codopant": "Ta", "share": 75}, "added_cations_1e14_per_cm2": {"Ce": 1.81, "Ta": 5.44}, "method": "Learned potentials made this structure. NEP89 quenched the two films, and PET-MAD relaxed them, and then, with every mass set to 25 u, melted the middle of the stack at 5000 K, held it at 3200 K for 4.5 ps, cooled it to 1400 K in 9 ps and then to 100 K, and relaxed it. r²SCAN at 500 eV (PAW, Γ point, dipole correction) then relaxed it for up to 12 steps, towards 0.12 eV/Å. Atoms tagged 0 stayed where the potentials put them, and those tagged 2 moved as one body. The undoped stacks' and crystalline oxides' values were calculated beforehand in the DFT code, with the same PAW files. A threshold shift is the vacuum step of a blank, which is the same stack with a layer of HfO₂, less this stack's.", "check_against_measurements": "This method missed its check: for six elements, differences between mean shifts were 0.32 V off, where 0.25 was allowed and predicting no change gives 0.44. That supports a large change's direction, and not its size. The other quantities are unchecked. No measured shift was compared for Ce.", "limits": "There is no silicon channel, gate metal or fixed charge, and the layer was put at the interface by hand. The potentials have no explicit long-range electrostatics. PET-MAD's energies favour large dipoles more than r²SCAN's do, so it probably exaggerates differences between layers. The slab's free faces can set its gap. The melt's height is fixed by an assumed volume for each oxide, which the added thickness mostly repeats.", "note": "This is one small glass. Its step scatters from glass to glass by 0.6 to 1.2 V, depending on the layer, so only the mean of many is a prediction. A state's shares are as the DFT code divides it among the atoms, and another division would give other shares.", "zero_of_the_shifts": "The blank only adds HfO₂ to HfO₂, which should shift nothing, yet its vacuum step lies 0.26 ± 0.05 V from that of the stack with no layer, for an unknown cause. So the zero of these shifts is unsure by about that much, and those from the blank were mostly more negative than the measured ones.", "threshold_shift_of_all_cells_V": {"mean": -0.377, "standard_error": 0.063, "cells": 125, "mean_from_the_stack_with_no_layer": -0.113}, "r2SCAN": {"vacuum_step_hafnia_less_silica_eV": -1.737, "slab_gap_eV": 1.769, "highest_filled_state_shares": {"O": 0.95, "Si": 0.01, "Hf": 0.01, "Ta": 0.02, "Ce": 0.0}, "lowest_empty_state_shares": {"O": 0.04, "Si": 0.0, "Hf": 0.0, "Ta": 0.0, "Ce": 0.96}, "threshold_shift_V": 0.447, "largest_force_left_eV_per_angstrom": 0.226, "dopants": {"Ce": {"effective_coordination_number": 6.14, "oxygen_bond_angstrom": 2.254, "share_of_its_oxygens_on_Si": 0.0, "share_of_its_oxygens_on_Hf": 0.91}, "Ta": {"effective_coordination_number": 4.76, "oxygen_bond_angstrom": 1.916, "share_of_its_oxygens_on_Si": 0.35, "share_of_its_oxygens_on_Hf": 0.39}}, "Si_O_Si_bridges": 43, "oxygens_on_one_Si": 10, "O_O_bonds": 0}, "structure_from_the_learned_potentials": {"cell_angstrom": [10.5, 10.5, 30.0], "elements": "O Si O Si O O O Si Si Si Si O O O O O O O Si O O O O O O O O Si Si O O O Si Si Si Si O O O O O Si O Si Si O O Si O O O Si Si Si O O Si O O O O O O O O O O Si Si O O Si O O O Hf Hf O O O O Hf Hf O O Hf O O O Hf Hf O Hf O O O O O O Hf Hf Hf O Hf Hf O O O O O O O O O Hf Hf Hf O O O O Hf Hf O O O Hf O O Hf O Hf Hf O Hf O O O O Hf O O O O O O O O O O Ta O O O Ta O O O O Ta O Ce O Ta O O O O Ta Ta Ce", "tags": "000111001000100001110011001000101100001100001110000111111100111110111110122111221122221221111121112222111211111111122221222222111121212122122222111111111111111111111111111", "positions_angstrom": [[5.39, 8.342, 5.904], [2.246, 3.444, 5.988], [2.34, 6.485, 7.972], [2.236, 8.984, 11.684], [9.12, 5.109, 10.77], [5.962, 8.795, 13.129], [1.194, 2.421, 5.27], [0.856, 8.887, 6.486], [7.774, 4.522, 10.128], [4.861, 2.137, 6.602], [2.404, 6.354, 6.343], [0.125, 1.775, 7.595], [9.209, 7.075, 12.517], [1.341, 10.381, 6.049], [5.27, 7.155, 8.22], [6.27, 3.005, 6.614], [5.158, 4.375, 8.463], [3.246, 3.947, 10.04], [2.592, 1.211, 13.156], [5.063, 6.458, 12.365], [3.773, 2.955, 5.695], [7.704, 4.504, 8.498], [7.468, 5.332, 13.246], [2.748, 2.594, 12.33], [3.962, 6.274, 5.974], [1.108, 8.76, 8.084], [2.322, 8.34, 10.18], [6.443, 4.4, 7.467], [5.823, 9.786, 6.518], [7.312, 9.922, 5.929], [7.985, 0.234, 10.453], [1.628, 7.661, 5.748], [6.18, 5.332, 12.285], [6.092, 2.653, 11.612], [0.986, 2.712, 8.575], [5.941, 8.342, 9.075], [6.418, 5.698, 6.475], [5.719, 9.681, 8.146], [2.397, 0.08, 11.997], [6.097, 4.618, 16.644], [4.353, 1.982, 8.154], [0.433, 1.247, 6.092], [5.031, 0.62, 6.044], [8.786, 10.09, 6.482], [5.818, 8.439, 14.714], [5.291, 8.463, 10.55], [3.465, 8.36, 12.501], [1.553, 7.498, 8.986], [9.752, 8.802, 6.218], [9.444, 0.815, 5.63], [1.853, 4.984, 5.653], [2.152, 3.235, 11.005], [0.145, 5.06, 10.316], [4.976, 8.03, 12.077], [8.721, 10.168, 17.828], [9.741, 8.846, 10.356], [9.79, 8.455, 11.964], [5.109, 2.276, 10.422], [0.121, 3.906, 9.223], [8.699, 10.322, 8.097], [7.543, 8.257, 9.26], [6.614, 5.474, 10.706], [5.499, 3.871, 12.478], [0.532, 6.516, 9.759], [9.78, 1.971, 12.386], [2.088, 3.343, 7.587], [1.14, 4.451, 11.447], [8.524, 9.539, 9.508], [4.426, 3.166, 9.256], [7.511, 3.065, 10.846], [6.512, 1.405, 12.522], [5.295, 6.881, 6.618], [3.828, 1.102, 14.188], [7.7, 0.496, 24.726], [7.372, 9.246, 22.912], [0.01, 3.968, 19.558], [5.239, 0.642, 19.353], [0.357, 6.662, 14.472], [10.141, 0.5, 24.675], [4.844, 9.252, 22.716], [1.079, 7.429, 21.005], [8.32, 10.347, 15.931], [1.01, 3.996, 23.201], [2.449, 3.994, 24.728], [4.89, 7.5, 24.674], [8.846, 5.746, 24.301], [1.289, 5.644, 19.158], [7.7, 3.996, 24.73], [2.123, 2.246, 22.913], [7.869, 2.328, 20.546], [7.782, 9.35, 20.714], [3.628, 0.159, 20.466], [7.887, 5.724, 20.518], [2.494, 7.161, 16.16], [2.45, 0.495, 24.727], [9.12, 4.004, 20.991], [8.895, 7.748, 20.237], [1.254, 0.479, 21.147], [7.372, 2.247, 22.914], [3.595, 5.745, 24.302], [3.596, 9.244, 24.301], [6.26, 3.997, 23.202], [4.327, 0.004, 17.592], [0.004, 7.297, 19.14], [10.133, 0.692, 18.691], [2.122, 9.246, 22.913], [9.845, 3.983, 14.349], [6.343, 9.37, 19.336], [9.193, 2.545, 18.935], [3.511, 7.605, 21.076], [6.621, 2.085, 18.943], [6.632, 4.052, 20.897], [10.359, 7.535, 17.201], [5.616, 6.862, 14.958], [2.482, 2.013, 20.643], [1.009, 0.496, 23.202], [8.846, 2.246, 24.303], [10.141, 4.001, 24.671], [10.095, 2.253, 22.717], [4.049, 5.424, 19.559], [7.701, 7.496, 24.727], [1.01, 7.496, 23.199], [8.845, 9.246, 24.302], [2.45, 7.494, 24.725], [10.094, 9.255, 22.715], [10.094, 5.754, 22.716], [2.523, 5.844, 20.733], [6.648, 7.425, 21.154], [8.981, 0.459, 20.386], [6.672, 6.438, 16.578], [2.122, 5.744, 22.913], [2.186, 9.214, 20.527], [6.26, 7.496, 23.201], [0.603, 9.388, 19.191], [6.259, 0.495, 23.201], [1.585, 3.934, 21.079], [7.373, 5.745, 22.915], [10.141, 7.501, 24.672], [3.002, 8.446, 18.744], [3.595, 2.245, 24.303], [4.845, 2.251, 22.719], [4.89, 4.0, 24.674], [4.891, 0.497, 24.673], [4.844, 5.754, 22.717], [1.579, 2.076, 9.956], [4.358, 2.563, 16.795], [9.312, 5.564, 19.033], [7.139, 8.743, 15.614], [8.467, 1.114, 14.27], [8.908, 9.625, 12.666], [10.093, 2.112, 14.499], [9.964, 1.54, 16.287], [4.563, 9.302, 15.343], [4.127, 2.46, 19.632], [8.331, 0.852, 12.228], [9.89, 9.324, 15.171], [1.205, 2.22, 19.113], [5.101, 7.574, 17.401], [8.437, 6.223, 15.614], [9.196, 5.787, 14.015], [6.485, 0.908, 15.897], [5.344, 3.893, 18.42], [1.275, 1.385, 14.108], [3.412, 8.584, 16.858], [6.721, 5.99, 18.845], [1.909, 9.599, 16.226], [6.528, 0.643, 21.116], [0.848, 8.553, 12.38], [4.681, 0.995, 15.926], [0.692, 8.094, 15.681], [5.071, 7.462, 19.561]]}, "structure_after_r2SCAN": {"cell_angstrom": [10.5, 10.5, 30.0], "elements": "O Si O Si O O O Si Si Si Si O O O O O O O Si O O O O O O O O Si Si O O O Si Si Si Si O O O O O Si O Si Si O O Si O O O Si Si Si O O Si O O O O O O O O O O Si Si O O Si O O O Hf Hf O O O O Hf Hf O O Hf O O O Hf Hf O Hf O O O O O O Hf Hf Hf O Hf Hf O O O O O O O O O Hf Hf Hf O O O O Hf Hf O O O Hf O O Hf O Hf Hf O Hf O O O O Hf O O O O O O O O O O Ta O O O Ta O O O O Ta O Ce O Ta O O O O Ta Ta Ce", "tags": "000111001000100001110011001000101100001100001110000111111100111110111110122111221122221221111121112222111211111111122221222222111121212122122222111111111111111111111111111", "positions_angstrom": [[5.39, 8.342, 5.904], [2.246, 3.444, 5.988], [2.34, 6.485, 7.972], [2.267, 9.002, 11.668], [9.121, 5.111, 10.765], [5.943, 8.871, 13.174], [1.194, 2.421, 5.27], [0.856, 8.887, 6.486], [7.775, 4.523, 10.128], [4.861, 2.137, 6.602], [2.404, 6.354, 6.343], [0.125, 1.775, 7.595], [9.253, 7.107, 12.514], [1.341, 10.381, 6.049], [5.27, 7.155, 8.22], [6.27, 3.005, 6.614], [5.158, 4.375, 8.463], [3.243, 3.972, 10.018], [2.614, 1.239, 13.142], [5.104, 6.5, 12.422], [3.773, 2.955, 5.695], [7.704, 4.504, 8.498], [7.459, 5.418, 13.29], [2.802, 2.616, 12.311], [3.962, 6.274, 5.974], [1.108, 8.76, 8.084], [2.342, 8.341, 10.169], [6.443, 4.4, 7.467], [5.823, 9.786, 6.518], [7.312, 9.922, 5.929], [7.903, 0.176, 10.435], [1.628, 7.661, 5.748], [6.199, 5.361, 12.298], [6.074, 2.664, 11.619], [0.986, 2.712, 8.575], [5.941, 8.342, 9.075], [6.418, 5.698, 6.475], [5.719, 9.681, 8.146], [2.459, 0.096, 11.988], [5.88, 4.569, 16.732], [4.353, 1.982, 8.154], [0.433, 1.247, 6.092], [5.031, 0.62, 6.044], [8.786, 10.09, 6.482], [5.906, 8.58, 14.782], [5.331, 8.466, 10.572], [3.473, 8.358, 12.498], [1.553, 7.498, 8.986], [9.752, 8.802, 6.218], [9.444, 0.815, 5.63], [1.853, 4.984, 5.653], [2.169, 3.25, 10.994], [0.148, 5.06, 10.318], [4.999, 8.066, 12.111], [8.865, 10.37, 17.914], [9.733, 8.846, 10.336], [9.813, 8.497, 11.951], [5.084, 2.302, 10.434], [0.121, 3.906, 9.223], [8.699, 10.322, 8.097], [7.546, 8.227, 9.215], [6.623, 5.482, 10.72], [5.535, 3.894, 12.504], [0.534, 6.517, 9.762], [9.754, 2.001, 12.237], [2.088, 3.343, 7.587], [1.151, 4.454, 11.443], [8.507, 9.516, 9.491], [4.42, 3.171, 9.249], [7.493, 3.068, 10.846], [6.471, 1.394, 12.501], [5.295, 6.881, 6.618], [3.826, 1.12, 14.211], [7.353, 0.342, 24.923], [7.024, 9.092, 23.109], [-0.261, 3.823, 19.762], [4.987, 0.52, 19.556], [0.251, 6.87, 14.646], [9.793, 0.347, 24.872], [4.496, 9.099, 22.913], [0.835, 7.268, 21.214], [8.388, 10.665, 16.02], [0.662, 3.842, 23.398], [2.102, 3.841, 24.924], [4.543, 7.347, 24.871], [8.498, 5.593, 24.498], [1.057, 5.518, 19.355], [7.352, 3.842, 24.927], [1.775, 2.092, 23.11], [7.569, 2.189, 20.787], [7.446, 9.151, 20.967], [3.376, 0.086, 20.725], [7.619, 5.563, 20.717], [2.415, 7.23, 16.375], [2.102, 0.342, 24.924], [8.846, 3.888, 21.195], [8.609, 7.622, 20.374], [0.946, 0.34, 21.291], [7.025, 2.094, 23.111], [3.247, 5.592, 24.499], [3.248, 9.091, 24.498], [5.912, 3.844, 23.399], [4.321, 0.035, 17.677], [-0.242, 7.141, 19.328], [10.038, 0.498, 19.309], [1.774, 9.092, 23.11], [9.913, 4.154, 14.158], [6.089, 9.23, 19.531], [8.977, 2.328, 19.282], [3.287, 7.431, 21.2], [6.348, 1.979, 19.168], [6.35, 3.906, 21.144], [10.212, 7.534, 17.401], [5.723, 6.998, 15.041], [2.265, 1.886, 20.866], [0.661, 0.343, 23.399], [8.498, 2.093, 24.5], [9.793, 3.848, 24.868], [9.747, 2.1, 22.914], [3.791, 5.26, 19.712], [7.353, 7.342, 24.924], [0.662, 7.343, 23.396], [8.498, 9.092, 24.499], [2.102, 7.341, 24.922], [9.746, 9.102, 22.912], [9.746, 5.601, 22.913], [2.28, 5.681, 20.932], [6.356, 7.261, 21.348], [8.658, 0.248, 20.744], [6.576, 6.329, 16.666], [1.775, 5.591, 23.11], [2.038, 9.044, 20.73], [5.912, 7.343, 23.398], [0.486, 9.139, 19.429], [5.911, 0.342, 23.398], [1.294, 3.793, 21.284], [7.025, 5.592, 23.112], [9.793, 7.348, 24.869], [3.04, 8.549, 18.91], [3.247, 2.092, 24.5], [4.497, 2.098, 22.916], [4.542, 3.847, 24.871], [4.543, 0.344, 24.87], [4.496, 5.601, 22.914], [1.594, 2.082, 9.955], [4.124, 2.548, 16.848], [9.063, 5.408, 19.226], [7.213, 9.057, 15.578], [8.458, 1.184, 14.166], [8.954, 9.671, 12.66], [10.085, 2.258, 14.293], [9.81, 1.861, 16.067], [4.59, 9.352, 15.46], [3.838, 2.332, 19.744], [8.3, 0.867, 12.177], [9.912, 9.495, 15.378], [0.991, 2.068, 19.34], [5.054, 7.514, 17.494], [8.355, 6.164, 15.724], [9.164, 5.903, 14.068], [6.441, 1.141, 15.992], [5.049, 3.756, 18.476], [1.257, 1.427, 14.029], [3.415, 8.647, 16.983], [6.486, 5.778, 19.026], [1.915, 9.668, 16.395], [6.207, 0.497, 21.325], [0.87, 8.595, 12.348], [4.643, 1.014, 15.974], [0.606, 8.198, 15.934], [4.862, 7.264, 19.652]]}, "run_times": ["melt and quench of 2 cells with the learned potential PET-MAD, 64 runs (171 atoms): 2,213 to 5,624 s each on 4 vCPUs (AMD EPYC, Intel Xeon).", "r²SCAN relaxation, 128 runs (171 atoms): 453 to 12,162 s each on 16 vCPUs (AMD EPYC, Intel Xeon).", "HSE06 single point, 4 runs (171 atoms): 829 to 1,451 s each on 16 vCPUs (Intel Xeon)."]}